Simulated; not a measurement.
{"material": "amorphous Ti₀.₉Ta₀.₁O₂.₀₅ on 3C-SiC", "family": "amorphous insulators on silicon, germanium and other cubic channels", "design": {"channel": "3C-SiC", "host": "Ti", "guest": "Ta", "share": 0.1, "nitrogen": 0}, "what": "one cell of amorphous Ti₀.₉Ta₀.₁O₂.₀₅", "formula": "Ta4Ti31O72", "method": "Quenched from the melt with the learned potential PET-MAD, which also gave the vibrations, and relaxed with its cell in r²SCAN (our DFT code). The gap with vibrations is from one snapshot, so its difference from the gap at rest is noisy. A gap is at Γ. It passes over one filled level for every 20 anions, and up to as many empty ones that are spread over fewer than ten atoms. The number of empty levels that are passed over is 1 in r²SCAN, 1 in HSE06, and in dielectric-dependent PBE0 1 at rest and 2 in the snapshot. So those four gaps may not all end on the same level. With 1 empty level passed over in each, and the same filled ones, the gaps would be 3.29, 4.48, 4.76 and 4.40 eV. Our DFT code is version 0.2.0, and VASP is version 6.6.1, in our patched build r10. PET-MAD gives forces in two ways, as the gradient of its energy and by a quicker direct prediction, which needn't agree with it. This cell was quenched with the gradient, and the glasses in the method's own check against measurements with the direct forces. The optical permittivity is from r²SCAN in VASP.", "check_against_measurements": {"summary": "This method failed its check, against internal photoemission from one group on 12 channels and photoemission from seven groups on silicon. Between channels, a change in the insulator's conduction edge over the channel's valence edge was 0.68 eV off (root mean square), where 0.5 was allowed and predicting no change gives 0.70. A change of insulator was 0.69 eV off for electrons, against 0.64, and 0.87 for holes, against 0.92. Without silica, both were about twice as far off as predicting no change. Against internal photoemission, the conduction edges of insulators other than silica lay 0.5 eV too low on silicon, on average, and 0.5 eV too high on germanium. Barriers for holes were 0.7 eV too high on average, and Al₂O₃'s and HfO₂'s on silicon 0.9 to 2.3 eV too high. Nine of the alloy channels weren't compared, SiGe among them. The channel's gap, which the barrier for electrons subtracts, is unchecked, as are the density, the permittivity and the bonds.", "properties": {}}, "caveats": ["By our own rule, a cell is partly crystallised if its cations' strongest Bragg peak is over half a perfect crystal's. Glassy ones have 0.15 to 0.4 of it, and some lie between.", "The hybrid's gaps of these glasses can miss those of real films by about 2 eV either way. Silica's is 9.9 eV against a measured 8.9 (Afanas'ev and Stesmans, 2000)."], "quench_ps": 14.4, "partly_crystallised": false, "density_g_cm3": 4.047, "optical_permittivity_zz": 5.0, "gap_ev": {"r2scan": 3.285, "hse06": 4.475, "dielectric_dependent_pbe0": 4.762, "dielectric_dependent_pbe0_with_vibrations": 4.491}, "cations": {"Ta": {"anions_around": 6.0, "median_bond_angstrom": 1.973}, "Ti": {"anions_around": 5.355, "median_bond_angstrom": 1.917}}, "largest_force_left_ev_angstrom": 0.047, "structure_from_learned_potential": {"lattice_angstrom": [[11.165, 0.0, 0.0], [0.0, 11.165, 0.0], [0.0, 0.0, 11.165]], "sites_fractional": [["O", 0.6964, 0.7256, 0.0189], ["O", 0.2113, 0.4463, 0.904], ["O", 0.3425, 0.0158, 0.0493], ["O", 0.7851, 0.0369, 0.0776], ["O", 0.214, 0.4506, 0.3926], ["O", 0.5188, 0.102, 0.2313], ["O", 0.0664, 0.7796, 0.1404], ["Ti", 0.7287, 0.1207, 0.9345], ["Ti", 0.7755, 0.5812, 0.5334], ["O", 0.8961, 0.5316, 0.0625], ["Ti", 0.7873, 0.4054, 0.0433], ["O", 0.4524, 0.532, 0.3428], ["O", 0.7141, 0.4686, 0.664], ["Ti", 0.0789, 0.4839, 0.9914], ["Ti", 0.0959, 0.0283, 0.3447], ["O", 0.4505, 0.3847, 0.0982], ["Ti", 0.7214, 0.8775, 0.42], ["O", 0.2065, 0.9556, 0.2536], ["O", 0.4961, 0.9493, 0.6615], ["O", 0.4068, 0.6681, 0.7043], ["Ti", 0.5689, 0.623, 0.9912], ["Ti", 0.8355, 0.1132, 0.2272], ["Ti", 0.4914, 0.1532, 0.3931], ["O", 0.3704, 0.0531, 0.4487], ["O", 0.6291, 0.6456, 0.5736], ["O", 0.7879, 0.95, 0.2888], ["Ti", 0.033, 0.1952, 0.9316], ["O", 0.2111, 0.7519, 0.7638], ["O", 0.4447, 0.4701, 0.5753], ["O", 0.0167, 0.3339, 0.0154], ["Ta", 0.8628, 0.3932, 0.7123], ["O", 0.821, 0.2767, 0.16], ["O", 0.6237, 0.7395, 0.3541], ["O", 0.5257, 0.622, 0.1568], ["Ti", 0.1659, 0.928, 0.7244], ["O", 0.4143, 0.8466, 0.2019], ["Ti", 0.0542, 0.8053, 0.9672], ["O", 0.8782, 0.6798, 0.7783], ["O", 0.0442, 0.7589, 0.6251], ["Ta", 0.4718, 0.7006, 0.3093], ["O", 0.0242, 0.3171, 0.6501], ["O", 0.4018, 0.7529, 0.4645], ["O", 0.9916, 0.0848, 0.2354], ["Ti", 0.5084, 0.3392, 0.9467], ["Ti", 0.1224, 0.1981, 0.5959], ["Ti", 0.2755, 0.1126, 0.928], ["Ta", 0.4951, 0.987, 0.1163], ["O", 0.4694, 0.8401, 0.8912], ["O", 0.5749, 0.03, 0.9673], ["O", 0.7646, 0.9814, 0.5434], ["Ti", 0.2477, 0.8287, 0.161], ["O", 0.661, 0.1006, 0.7727], ["Ti", 0.4294, 0.9191, 0.5159], ["Ti", 0.2668, 0.7093, 0.5992], ["O", 0.6562, 0.2568, 0.9824], ["O", 0.6374, 0.4783, 0.9907], ["O", 0.6255, 0.6462, 0.8232], ["O", 0.5057, 0.4253, 0.8071], ["O", 0.816, 0.384, 0.8717], ["O", 0.1813, 0.5462, 0.6683], ["O", 0.9236, 0.5373, 0.614], ["O", 0.6195, 0.8767, 0.1463], ["Ti", 0.7751, 0.8587, 0.122], ["Ti", 0.1636, 0.4031, 0.7502], ["O", 0.2794, 0.6856, 0.2462], ["O", 0.8367, 0.737, 0.478], ["O", 0.0584, 0.9125, 0.8485], ["O", 0.8327, 0.7343, 0.2134], ["O", 0.8103, 0.2467, 0.6417], ["O", 0.3974, 0.2229, 0.9196], ["Ti", 0.7447, 0.3428, 0.3154], ["Ti", 0.7116, 0.1209, 0.6112], ["O", 0.2533, 0.3086, 0.6187], ["O", 0.4059, 0.6146, 0.9479], ["O", 0.2838, 0.007, 0.804], ["O", 0.5866, 0.1734, 0.5245], ["O", 0.2377, 0.8052, 0.9956], ["O", 0.3821, 0.2735, 0.399], ["O", 0.12, 0.1623, 0.4391], ["Ti", 0.7626, 0.7449, 0.8655], ["O", 0.0259, 0.8982, 0.4163], ["O", 0.8831, 0.1429, 0.887], ["Ti", 0.3318, 0.39, 0.4909], ["O", 0.2659, 0.8745, 0.5887], ["Ti", 0.0303, 0.6333, 0.7381], ["O", 0.7898, 0.1888, 0.3646], ["O", 0.5855, 0.3182, 0.3172], ["O", 0.7042, 0.4586, 0.1936], ["O", 0.1539, 0.2257, 0.8228], ["O", 0.5674, 0.9429, 0.4255], ["Ti", 0.5636, 0.9515, 0.8073], ["Ti", 0.0065, 0.7487, 0.4664], ["Ti", 0.9595, 0.6495, 0.1735], ["Ti", 0.5339, 0.4525, 0.2163], ["O", 0.1732, 0.6765, 0.4588], ["Ta", 0.5425, 0.5521, 0.6902], ["O", 0.7064, 0.8785, 0.7981], ["O", 0.013, 0.4652, 0.8082], ["O", 0.1129, 0.5375, 0.1478], ["O", 0.1309, 0.1022, 0.0143], ["O", 0.8849, 0.8224, 0.9869], ["O", 0.0896, 0.0497, 0.6487], ["Ti", 0.1694, 0.5785, 0.3124], ["O", 0.7785, 0.4653, 0.4222], ["Ti", 0.3473, 0.7383, 0.8702], ["O", 0.0618, 0.6511, 0.9149], ["O", 0.004, 0.6228, 0.3321]]}, "structure_after_r2scan": {"lattice_angstrom": [[11.314, -0.133, -0.031], [-0.133, 11.025, -0.047], [-0.031, -0.047, 11.052]], "sites_fractional": [["O", 0.7088, 0.7113, 0.0236], ["O", 0.2097, 0.4537, 0.9015], ["O", 0.3432, 0.027, 0.0488], ["O", 0.7826, 0.0366, 0.0761], ["O", 0.211, 0.4456, 0.389], ["O", 0.5208, 0.0941, 0.2347], ["O", 0.0716, 0.7811, 0.1522], ["Ti", 0.7333, 0.1164, 0.9295], ["Ti", 0.7762, 0.5851, 0.5346], ["O", 0.8981, 0.5275, 0.0643], ["Ti", 0.7801, 0.4056, 0.0423], ["O", 0.4479, 0.5225, 0.338], ["O", 0.7179, 0.4783, 0.6685], ["Ti", 0.0776, 0.4824, 0.9935], ["Ti", 0.0937, 0.0305, 0.3365], ["O", 0.4559, 0.37, 0.091], ["Ti", 0.7188, 0.8755, 0.4216], ["O", 0.2118, 0.9627, 0.2553], ["O", 0.5022, 0.9319, 0.6698], ["O", 0.4098, 0.6726, 0.7112], ["Ti", 0.5687, 0.6239, 0.9893], ["Ti", 0.8351, 0.1155, 0.226], ["Ti", 0.4902, 0.1457, 0.397], ["O", 0.3715, 0.0484, 0.4603], ["O", 0.6303, 0.6504, 0.5702], ["O", 0.7806, 0.9522, 0.2884], ["Ti", 0.0363, 0.1882, 0.9265], ["O", 0.2073, 0.7417, 0.7649], ["O", 0.4373, 0.4813, 0.5731], ["O", 0.0288, 0.3263, 0.0158], ["Ta", 0.8658, 0.4012, 0.7117], ["O", 0.8191, 0.2779, 0.1577], ["O", 0.6183, 0.7411, 0.3492], ["O", 0.5243, 0.6172, 0.1544], ["Ti", 0.1572, 0.9183, 0.7145], ["O", 0.4133, 0.8436, 0.2026], ["Ti", 0.0564, 0.813, 0.9756], ["O", 0.8825, 0.6857, 0.7842], ["O", 0.0415, 0.7736, 0.628], ["Ta", 0.4677, 0.6957, 0.3056], ["O", 0.0245, 0.3182, 0.6515], ["O", 0.4017, 0.7426, 0.4664], ["O", 0.9889, 0.0828, 0.2267], ["Ti", 0.5142, 0.3314, 0.9364], ["Ti", 0.1204, 0.2012, 0.5895], ["Ti", 0.275, 0.1098, 0.9189], ["Ta", 0.4907, 0.9844, 0.1125], ["O", 0.4688, 0.8433, 0.909], ["O", 0.5687, 0.0436, 0.9668], ["O", 0.7631, 0.9823, 0.5451], ["Ti", 0.2445, 0.8262, 0.1679], ["O", 0.6566, 0.1028, 0.7689], ["Ti", 0.4315, 0.9115, 0.5219], ["Ti", 0.2729, 0.6977, 0.5992], ["O", 0.6638, 0.258, 0.9758], ["O", 0.635, 0.4794, 0.9853], ["O", 0.6248, 0.6618, 0.8213], ["O", 0.5123, 0.4274, 0.8001], ["O", 0.8214, 0.3893, 0.8723], ["O", 0.1808, 0.548, 0.6617], ["O", 0.9263, 0.5466, 0.6114], ["O", 0.6163, 0.8732, 0.1283], ["Ti", 0.7716, 0.8578, 0.1257], ["Ti", 0.163, 0.4061, 0.7479], ["O", 0.2786, 0.6808, 0.2506], ["O", 0.8351, 0.7424, 0.4781], ["O", 0.0532, 0.9024, 0.842], ["O", 0.8334, 0.7361, 0.222], ["O", 0.81, 0.2533, 0.6391], ["O", 0.4008, 0.2198, 0.8987], ["Ti", 0.7435, 0.3431, 0.314], ["Ti", 0.7107, 0.1245, 0.6107], ["O", 0.2508, 0.3108, 0.6137], ["O", 0.4043, 0.6162, 0.9492], ["O", 0.2777, 0.9949, 0.8032], ["O", 0.5864, 0.1769, 0.5265], ["O", 0.2373, 0.8086, 0.0007], ["O", 0.3835, 0.2685, 0.3976], ["O", 0.1157, 0.1677, 0.4308], ["Ti", 0.7676, 0.7488, 0.8721], ["O", 0.0259, 0.898, 0.4103], ["O", 0.8838, 0.1424, 0.8799], ["Ti", 0.3324, 0.3901, 0.4827], ["O", 0.2698, 0.865, 0.5923], ["Ti", 0.0357, 0.6449, 0.7458], ["O", 0.7925, 0.1907, 0.366], ["O", 0.5867, 0.3148, 0.3158], ["O", 0.7011, 0.46, 0.1921], ["O", 0.1581, 0.2256, 0.8215], ["O", 0.5653, 0.9424, 0.4312], ["Ti", 0.5656, 0.9495, 0.8178], ["Ti", 0.0046, 0.7496, 0.4681], ["Ti", 0.9547, 0.6516, 0.1756], ["Ti", 0.5327, 0.4444, 0.2131], ["O", 0.1674, 0.6782, 0.4599], ["Ta", 0.543, 0.5588, 0.6877], ["O", 0.7176, 0.8999, 0.8403], ["O", 0.0153, 0.4731, 0.8069], ["O", 0.1103, 0.5375, 0.1496], ["O", 0.1283, 0.0867, 0.0033], ["O", 0.8915, 0.8224, 0.0021], ["O", 0.0947, 0.0484, 0.6417], ["Ti", 0.1628, 0.5768, 0.3148], ["O", 0.7776, 0.4668, 0.4228], ["Ti", 0.3452, 0.7397, 0.8745], ["O", 0.0616, 0.657, 0.9241], ["O", 0.9984, 0.6187, 0.3346]]}, "run_times": ["r²SCAN and HSE06 on the channel's crystal in our DFT code (8 atoms): 9 s on 16 vCPUs (AMD EPYC).", "melt and quench of the insulator on the channel with PET-MAD, 10 runs (223 atoms): 997 to 1,566 s each on 16 vCPUs (AMD EPYC).", "r²SCAN relaxation of the stack in our DFT code, 10 runs (223 atoms): 103 to 245 s each on 16 vCPUs (AMD EPYC, Intel Xeon).", "melt, quench and vibrations of the glass with PET-MAD, on its energy's gradient, 6 runs (107 atoms): 3,656 to 4,447 s each on 4 vCPUs (AMD EPYC).", "r²SCAN relaxation of the glass in our DFT code, 6 runs (107 atoms): 217 to 1,549 s each on 16 vCPUs (AMD EPYC, Intel Xeon).", "levels of the glass in our DFT code, once with HSE06 and twice with dielectric-dependent PBE0, 6 runs (107 atoms): 373 to 1,463 s each on 16 vCPUs (AMD EPYC, Intel Xeon)."]}